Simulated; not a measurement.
{"formula": "Mg2TiO2(BO3)", "space_group": "Pbam", "property": "surface energy and band edges", "of": {"face": "(0 1 0)", "termination": "half a plane of Mg, with O at 0.54 Å beneath it as cut"}, "method": {"name": "r²SCAN+U (U = 1.4 eV on Ti) on a slab", "program": "dft"}, "notes": ["The cut leaves half of one plane on each side, and a face that ends in a whole plane can have very different values.", "The cut breaks 21.2 Mg–O (2.03 to 2.12 Å) and 7.1 Ti–O (2.15 Å) bonds per nm², for the two new faces together.", "In the slab, the orbitals that have a U started from the crystal's own filling. The free atoms were slightly shaken. The outer ions' other fillings weren't searched, and one may lie lower.", "The slab is bare and stoichiometric. A learned potential (PET-OMat) chose its cut and starting positions, from which r²SCAN+U relaxed it.", "The remaining notes are on the crystal's structure and ground state.", "r²SCAN+U can choose the wrong magnetic order, or give one to a crystal that really has none.", "A U can give moments to a compound with one d electron that really has none, as it does the metal SrVO₃, and VO₂, whose ions really pair."], "caution": "Some of these results are doubtful; see the notes after them.", "values": {"surface_energy_J_per_m2": null, "ionisation_energy_eV": null, "electron_affinity_eV": null}, "structure": {"cell": {"a": 9.278, "b": 12.378, "c": 3.057}, "sites": [["Mg", "2a", 0, 0, 0], ["Mg", "2d", 0, 0.5, 0.5], ["Mg", "4g", 0.0058, 0.2816, 0], ["Ti", "4h", 0.2407, 0.1153, 0.5], ["B", "4h", 0.223, 0.8605, 0.5], ["O", "4g", 0.1098, 0.1422, 0], ["O", "4g", 0.1142, 0.5784, 0], ["O", "4h", 0.1287, 0.3582, 0.5], ["O", "4h", 0.1463, 0.9568, 0.5], ["O", "4h", 0.1459, 0.7644, 0.5]], "relaxed_in": "r²SCAN+U (U = 1.4 eV on Ti)", "starting_structure": "a calculated one from the Materials Project", "slab": {"atoms": 72, "thickness_A": 12.4, "surface_cell": {"a": 6.11, "b": 9.28, "gamma": 90.0}}}, "ground_state": {"method": "r²SCAN+U", "program": "dft", "energy_above_hull_meV_per_atom": 0, "magnetic_order": "antiferromagnetic"}, "notes_on_the_results": {"notes": ["The slab, or the cell that it's set against, may not have kept the crystal's state of spins and orbitals. So its figures are unreliable, and none is given as a value."], "on_the_method": {"known_error": "None applies, since it gives no value."}}, "run_times": {"this_property": ["The learned potential PET-OMat, first guess at the structure, which DFT may not use (72 atoms): 11 s on 4 vCPUs (Intel Xeon).", "The learned potential PET-OMat, screening and relaxations of candidate slabs, 7 runs: from 10 s (at most 96 atoms) to 15 min (at most 200 atoms, 4 faces) on 16 vCPUs (AMD EPYC), summing to 42 min.", "r²SCAN+U single point, 2 runs (144 atoms, spin-polarised, cell with vacuum): 22 min (12 k-points) and 40 min (54 k-points) on 32 vCPUs (Intel Xeon).", "r²SCAN+U single point, 10 runs (spin-polarised): from 14 s (72 atoms, 20 k-points) to 1.9 h (216 atoms, 15 k-points, cell with vacuum) on 16 vCPUs, summing to 2.7 h.", "r²SCAN+U single point, out of memory (216 atoms, 27 k-points, spin-polarised, cell with vacuum): 2.0 min on 32 vCPUs (Intel Xeon).", "r²SCAN+U relaxation in a fixed cell, 6 runs (spin-polarised): from 2.2 min (72 atoms, 24 k-points, 9 steps) to 24 min (144 atoms, 6 k-points, cell with vacuum, 13 steps) on 16 vCPUs, summing to 63 min.", "r²SCAN+U single point with band energies (216 atoms, 15 k-points, bands at 17 k-points, spin-polarised, cell with vacuum): 3.2 h on 32 vCPUs (Intel Xeon).", "r²SCAN+U single point with band energies (72 atoms, 18 k-points, bands at 1 k-point, spin-polarised): 17 s on 16 vCPUs (AMD EPYC).", "HSE06 single point with band energies (72 atoms, 12 k-points, bands at 1 k-point, spin-polarised): 77 s on 32 vCPUs (Intel Xeon).", "HSE06 single point, with its SCF unconverged (144 atoms, 6 k-points, spin-polarised, cell with vacuum): 1.7 h on 32 vCPUs (Intel Xeon).", "HSE06 single point (144 atoms, 6 k-points, spin-polarised, cell with vacuum): 8.4 h on 32 vCPUs (Intel Xeon).", "Together these used 528 vCPU-hours.", "These runs were for 4 cuts of its faces together."]}}